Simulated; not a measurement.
{"formula": "Ba2PdZn3", "space_group": "Fmmm", "property": "optical response and colour of a metal", "method": {"name": "r²SCAN", "program": "dft", "known_error": "In our tests on 21 metals, its reflectance near 633 nm missed the measured one by 4 percentage points in the median, but by 19 to 28 in copper, TiN and AuAl₂, and in an earlier test by 38 in VN."}, "notes": ["The spectrum is that of independent particles, without local fields or spin–orbit coupling. The free electrons' damping isn't calculated, but taken as 0.1 eV. The transitions between bands are smeared by 0.1 eV, and their lifetimes, which would smooth peaks and dips, are left out.", "A reflectance is a flat surface's at normal incidence, and the colour is that of its mirror reflection in daylight. They and ε are means over polarisations. The film is free-standing and has that mean ε, and the sunlight is AM1.5G. The sphere is far smaller than the wavelength, and a value for a range is a mean over photon energy.", "The lowest plasmon is taken as the first energy at which ε₁ rises through zero with an ε₂ under 2, or under 5 if that zero is sharp. The strongest peak of energy loss can lie far higher."], "values": {"unscreened_plasma_energy_of_free_electrons_eV": 3.91, "least_unscreened_plasma_energy_over_polarisations_eV": 3.45, "polarisation_of_plasmon_and_onset": "along b", "lowest_plasmon_eV": 7.12, "interband_onset_eV": null, "reflectance_percent": {"450 nm": 50, "550 nm": 63, "633 nm": 67, "650 nm": 67}, "permittivity_at_633_nm": {"ε1": -11, "ε2": 11}, "interband_ε2": {"0.5 eV": 56, "0.75 eV": 41, "1 eV": 31, "1.25 eV": 25, "1.5 eV": 19, "2 eV": 9.8, "3 eV": 5.2, "5 eV": 2.9}, "plasmonic_quality_−ε1/ε2_at_633_nm": 1.0, "colour_CIELAB": {"L*": 84, "a*": -1, "b*": 11, "C*": 11}, "sunlight_absorbed_by_an_opaque_piece_percent": 35, "daylight_through_a_10_nm_film_percent": 44, "width_of_hyperbolic_range_eV": 0.0, "absorption_of_a_small_sphere_in_water_um2_per_um3": {"400 to 700 nm": 34, "700 to 1350 nm": 6.2}, "mean_interband_ε2_from_800_to_2500_nm": 32}, "structure": {"cell": {"a": 9.14, "b": 9.198, "c": 15.636}, "sites": [["Ba", "8f", 0.25, 0.25, 0.25], ["Ba", "8g", 0.2441, 0, 0], ["Pd", "8i", 0, 0, 0.165], ["Zn", "8i", 0, 0, 0.33], ["Zn", "16m", 0, 0.2472, 0.085]], "relaxed_in": "r²SCAN", "starting_structure": "a calculated one from the Alexandria database"}, "ground_state": {"method": "r²SCAN", "program": "dft", "energy_above_hull_meV_per_atom": 39, "magnetic_order": "none"}, "notes_on_the_results": {"notes": ["The free electrons' plasma energy is 3.91 eV (3.5 along a, 4.1 along b and 4.1 along c). The plasmon is given for light polarised along b, where the crystal conducts best. With the transitions between bands, the lowest plasmon lies at 7.12 eV, where that polarisation's ε₁ rises through zero and ε₂, with the free electrons' part, is 1.8. By axis, the lowest plasmons are: none under 8 eV (a zero at 2.71 eV is too damped) along a, 7.12 eV along b and 7.04 eV along c.", "Up to 8 eV, the mean ε₂ of the transitions between bands has a local peak of 3.7 at 5.7 eV. For light polarised along b, the ε₂ of the transitions between bands is already over 1 at 0.3 eV, the lowest energy that is looked at, so no onset is given. A clear window, in which it stays under 1 just above the plasmon, is looked for only where the plasmon lies under 5 eV.", "At 633 nm, by axis, ε is −3.9 + 8.6i along a, −14 + 9.9i along b and −15 + 14i along c. Depending on the polarisation, it reflects 52% along a, 76% along b and 73% along c, a contrast of 24 points.", "Between 0.5 and 5 eV, a small sphere of it in water absorbs with its most prominent peak at 4.96 eV, where its cross-section for each volume is 111 μm² per μm³ and ε is −1.8 + 2.5i for the polarisation that absorbs most. The sphere's plasmon needs ε₁ near −3.5 and a small ε₂.", "From 4.16 eV to 5.74 eV, ε₁ is negative for one polarisation and positive for another, and that is the widest of several such stretches. But to count as hyperbolic it has to be larger in size than ε₂ in both, and no such range is 0.05 eV wide. Within that stretch it comes nearest at 5.08 eV, where ε is 1.7 + 4.0i along a, −1.5 + 2.6i along b and −1.5 + 2.2i along c."]}, "run_times": {"this_property": ["r²SCAN single point with independent-particle optics (12 atoms, 180 k-points, 196 bands, k·p interpolation between the k-points): 4.1 min on 4 vCPUs (AMD EPYC)."]}}